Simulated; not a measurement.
{"formula": "Mg2AsPO7", "space_group": "Cm", "property": "second-order optical susceptibility", "method": {"name": "r²SCAN perturbation theory to third order, for the electrons at low frequency with the ions held", "program": "The DFT code, with our own scripts for the figures over directions", "known_error": "In our tests on 17 crystals with gaps over 1.5 eV in r²SCAN, a main entry was typically 15% from the one measured with infrared light and at worst 3 times it, in NaNO₂, and small entries were far rougher."}, "notes": ["The response has local fields but no excitons, and keeps r²SCAN's own gap, which is about 5.0 eV on its k-mesh, though a mesh can miss the band edges.", "d is half of χ⁽²⁾, in Voigt's notation with x along a, y along b and z normal to both. Symmetry, and Kleinman's at low frequency, gives the entries that aren't listed, and all change sign in the inverted crystal.", "A powder's d is Kurtz and Perry's root mean square over orientations, which ignores phase matching. The largest d is a size, without its sign.", "Miller's ratio is the powder's d over the cube of the mean linear susceptibility.", "The remaining notes are on the crystal's structure and ground state.", "The gap in r²SCAN is typically 20 to 30% too narrow, by our tests."], "caution": "Some of these results are doubtful; see the notes after them.", "structure": {"cell": {"a": 6.47, "b": 8.403, "c": 4.658, "beta": 103.44}, "sites": [["Mg", "4b", 0, 0.1895, 0], ["As", "2a", 0.2641, 0, 0.6014], ["P", "2a", 0.7204, 0, 0.4131], ["O", "2a", 0.1172, 0, 0.2572], ["O", "2a", 0.5204, 0, 0.5487], ["O", "2a", 0.8999, 0, 0.6963], ["O", "4b", 0.2201, 0.35, 0.2286], ["O", "4b", 0.2612, 0.1672, 0.7937]], "relaxed_in": "r²SCAN", "starting_structure": "a calculated one from the Open Quantum Materials Database"}, "values": {"powder_d_pm_per_V": 0.32, "largest_d_with_pump_and_harmonic_polarised_alike_pm_per_V": 0.45, "light_polarised_for_that_d": "at θ = 51° from z and φ = 180° from x", "d_pm_per_V": {"d31": 0.33, "d33": -0.32, "d32": 0.28, "d13": -0.21, "d11": 0.09, "d12": -0.01}, "refractive_indices_for_light_polarised": {"along b": 1.657, "at θ = 9° from z and φ = 0° from x": 1.664, "at θ = 81° from z and φ = 180° from x": 1.701}, "miller_ratio_pm_per_V": 0.055}, "ground_state": {"method": "r²SCAN", "program": "dft", "energy_above_hull_meV_per_atom": 7, "magnetic_order": "none"}, "notes_on_the_results": {"notes": ["A polar vibration, at 23i cm⁻¹, is too near zero to tell whether the crystal would distort."]}, "run_times": {"this_property": ["r²SCAN DFPT Raman tensors and χ⁽²⁾ with their ground state (11 atoms, 36 k-points, 80-point k-mesh for the density and further k-points of its own for the field's response): 59 s on 16 vCPUs (Intel Xeon)."]}}